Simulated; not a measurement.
{"formula": "Sr6Rh5O15", "space_group": "R32", "property": "surface energy and band edges", "of": {"face": "(1 0 -1 1)", "terminations": ["half a plane of O, with Sr at 0.21 Å beneath it as cut", "half a plane of O, with O at 0.61 Å beneath it as cut"]}, "method": {"name": "r²SCAN on a slab, with HSE06 for the band edges that are marked so", "program": "dft", "known_error": "Magnets with a gap are untested, and on ten faces of other crystals ionisation energies were on average 0.8 eV too low in r²SCAN and 0.4 eV off in HSE06, and up to 1.7 and 1.1 too low."}, "notes": ["The slab was started in the crystal's magnetic order, and no other was tried at the face.", "The moments are sizes, for each element's outermost atoms, however deep those lie. Each is within a sphere whose radius is about 0.4 of its atom's shortest bond, so a change in that bond at the face changes the value by that alone.", "The cut leaves half of one plane on each side, and a face that ends in a whole plane can have very different values.", "The cut breaks 16.0 Sr–O (2.45 to 2.79 Å) and 6.0 Rh–O (1.99 to 2.01 Å) bonds per nm², for the two new faces together.", "The slab's two sides differ, so its energy and stress are their means, and any pair of numbers is in the order of the terminations.", "The slab's atoms weren't shaken in DFT, so any distortion that orders the orbitals at the face may have been missed. In our tests with a U on six faces whose ions have a choice of orbitals, shaking lowered two surface energies, by 12 and 23%.", "The slab is bare and stoichiometric. A learned potential (PET-OMat) chose its cut and starting positions, from which r²SCAN relaxed it, with its middle held. A reconstruction may have been missed.", "The remaining notes are on the crystal's structure and ground state.", "r²SCAN can choose the wrong magnetic order, or give one to a crystal that really has none."], "caution": "The crystal's structure or ground state is in some doubt; see the notes after the results.", "structure": {"cell": {"a": 9.666, "c": 13.062}, "sites": [["Sr", "9d", 0.6443, 0, 0], ["Sr", "9e", 0.3187, 0, 0.5], ["Rh", "3a", 0, 0, 0], ["Rh", "6c", 0, 0, 0.2083], ["Rh", "6c", 0, 0, 0.4029], ["O", "9e", 0.8361, 0, 0.5], ["O", "18f", 0.0177, 0.1744, 0.6917], ["O", "18f", 0.043, 0.872, 0.1073]], "relaxed_in": "r²SCAN", "starting_structure": "a calculated one from the Materials Project", "slab": {"atoms": 104, "thickness_A": 28.2, "surface_cell": {"a": 7.08, "b": 7.08, "gamma": 94.0}}}, "values": {"mean_surface_energy_J_per_m2": 1.25, "ionisation_energy_eV": [3.66, 4.78], "electron_affinity_eV": [3.36, 4.48], "ionisation_energy_hse06_eV": [4.66, 5.65], "electron_affinity_hse06_eV": [3.13, 4.11], "mean_tensile_surface_stress_averaged_over_directions_N_per_m": 1.4, "outer_atoms_move_out_from_slab_middle_A": [{"O": 0.0}, {"O": -0.17}], "moment_within_spheres_of_topmost_atoms_μB": [{"Rh": 0.86}, {"Rh": 0.76}], "their_moment_within_spheres_in_the_crystal_μB": [{"Rh": 0.28}, {"Rh": 0.49}]}, "ground_state": {"method": "r²SCAN", "program": "dft", "energy_above_hull_meV_per_atom": 0, "magnetic_order": "antiferromagnetic"}, "notes_on_the_results": {"notes": ["Another cut of this face gives 1.23 J/m², as the mean of its two sides.", "The remaining notes are on the crystal's structure and ground state.", "In its magnetic order, a distortion shifts atoms by up to 0.04 Å, which is averaged out in the structure that is given.", "Without a U, the gap in r²SCAN of a compound with moments on an open d shell can be several times too narrow.", "The ground state leaves out spin–orbit coupling, which is strong on Rh, and can change or remove the moments, and with them the order and any gap."]}, "run_times": {"this_property": ["The learned potential PET-OMat, first guess at the structure, which DFT may not use (52 atoms): 10 s on 4 vCPUs (Intel Xeon).", "The learned potential PET-OMat, screening and relaxations of candidate slabs, 7 runs: from 8 s (at most 96 atoms) to 5.2 min (at most 200 atoms, 8 faces) on 16 vCPUs, summing to 14 min.", "r²SCAN single point, 20 runs (spin-polarised): from 54 s (52 atoms, 9 k-points, cell with vacuum) to 32 min (104 atoms, 32 k-points, cell with vacuum) on 16 vCPUs (Intel Xeon), summing to 2.8 h.", "r²SCAN single point (52 atoms, 48 k-points, spin-polarised): 2.6 min on 4 vCPUs (Intel Xeon 6975P-C).", "r²SCAN single point, 5 runs (spin-polarised, cell with vacuum): from 11 min to 27 min (both of those: 156 atoms, 32 k-points) on 32 vCPUs, summing to 96 min.", "r²SCAN relaxation in a fixed cell, 7 runs (spin-polarised, cell with vacuum): from 4.2 min (52 atoms, 16 k-points, 8 steps) to 33 min (104 atoms, 18 k-points, 6 steps) on 16 vCPUs (Intel Xeon), summing to 1.7 h.", "r²SCAN relaxation in a fixed cell, 2 runs (18 k-points, spin-polarised, cell with vacuum): 24 min (104 atoms, 13 steps) and 43 min (156 atoms, 12 steps) on 32 vCPUs (Intel Xeon).", "r²SCAN single point with band energies, 4 runs (spin-polarised): from 20 s (52 atoms, 16 k-points, bands at 1 k-point) to 11 min (104 atoms, 16 k-points, bands at 20 k-points, cell with vacuum) on 16 vCPUs (Intel Xeon), summing to 23 min.", "r²SCAN single point with band energies (156 atoms, 32 k-points, bands at 17 k-points, spin-polarised, cell with vacuum): 31 min on 32 vCPUs (AMD EPYC).", "HSE06 single point with band energies (52 atoms, 8 k-points, bands at 1 k-point, spin-polarised): 97 s on 32 vCPUs (AMD EPYC).", "HSE06 single point, 2 runs (52 atoms, 9 k-points, spin-polarised, cell with vacuum): 6.6 to 6.7 min each on 16 vCPUs (Intel Xeon).", "HSE06 single point (104 atoms, 6 k-points, spin-polarised, cell with vacuum): 13 min on 32 vCPUs (AMD EPYC).", "r²SCAN single point, out of memory, 2 runs (260 atoms, 24 k-points, spin-polarised, cell with vacuum): 16 to 19 s each on 16 vCPUs (Intel Xeon).", "Together these used 197 vCPU-hours.", "These runs were for 7 cuts of its faces together."]}}